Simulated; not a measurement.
{"formula": "Cu5Au6Al", "space_group": "P2/m", "property": "Bader charges", "method": {"name": "r²SCAN, with Bader's analysis of the density", "program": "our DFT code", "known_error": "In our tests on over 100 crystals, our DFT code's and VASP's mean charges of an element differed by 0.01 e in the median, and by about 0.3 e at most, in perchlorates, where our DFT code's match a calculation with all the electrons."}, "notes": ["Sites are numbered by element in the order of the structure's list, and are given only where an element's atoms differ by 0.05 e or more.", "A Bader charge is not an oxidation state: in a salt it's usually smaller, and in an alloy it also counts how the atoms share the space.", "Our own script averages the atoms' charges, and gives any maximum of the density on a bond between two like atoms of a non-metal or metalloid to those atoms.", "Electrons between the atoms, as in an electride, count as an atom's unless the density has a maximum there.", "The values leave out spin–orbit coupling."], "values": {"mean_charges_e": {"Cu": 0.34, "Au": -0.61, "Al": 1.98}, "charges_of_unlike_sites_e": {"Au1": -0.71, "Au2": -0.57}, "mean_basin_volumes_Å3": {"Cu": 11.1, "Au": 19.2, "Al": 6.1}}, "structure": {"cell": {"a": 4.558, "b": 5.754, "c": 7.071, "beta": 107.7}, "sites": [["Cu", "1a", 0, 0, 0], ["Cu", "2m", 0.2632, 0, 0.6608], ["Cu", "2n", 0.2627, 0.5, 0.6592], ["Au", "2j", 0.5, 0.2496, 0], ["Au", "4o", 0.2248, 0.2498, 0.3293], ["Al", "1b", 0, 0.5, 0]], "relaxed_in": "r²SCAN", "starting_structure": "a calculated one from the Alexandria database"}, "ground_state": {"method": "r²SCAN", "program": "our DFT code", "energy_above_hull_meV_per_atom": 0, "magnetic_order": "none"}, "run_times": {"this_property": ["Our DFT code, r²SCAN single point with Bader charges (12 atoms, 528 k-points): 21 s on 16 vCPUs (AMD EPYC)."]}}